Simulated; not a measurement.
{"formula": "CuMg30AlO32", "space_group": "P4/mmm", "property": "relaxed structure and formation energy", "method": {"name": "r²SCAN", "program": "dft", "known_error": "On oxides and halides in our tests, it missed measured formation enthalpies by 0.07 eV per atom and volumes by 1% on average. Its competing phases and elements may have used any of our builds. Put on one zero, their energies agreed within 0.13 meV per atom in nine of ten, but about one magnetic run in fifty ended in another state."}, "notes": ["A learned potential took the relaxation's first steps, and DFT finished it. No distortion of lower symmetry was looked for, except any that an order of spins or orbitals brings, so the crystal may be unstable against one.", "The hull is built from a list of measured and predicted phases of these elements, in the same method. Most of those were relaxed by a learned potential and then loosely by DFT, which in a few left the potential's cell as it was.", "In our tests the cohesive energies of 22 transition metals missed by 0.4 eV per atom on average, and a compound carries its elements' errors in proportion.", "A label such as Mg1 counts that element's sites, in the structure's order.", "The formation energy is relative to fcc Cu, hcp Mg, fcc Al and O₂ molecules.", "The relaxed crystal is itself among the listed phases, one from the Materials Project.", "r²SCAN binds monovalent Cu in oxides too weakly against divalent Cu and the metal, by about 0.1 eV for each Cu atom in our test against measurement. So it makes Cu₂O unstable against CuO and Cu, though the real one is stable.", "r²SCAN puts Cu's and Ag's filled d levels too high, so such a compound's gap is typically 0.8 to 1.5 eV too narrow, and can close."], "caution": "Some of these results are doubtful; see the notes after them.", "structure": {"cell": {"a": 8.395, "c": 8.43}, "sites": [["Cu", "1a", 0, 0, 0], ["Mg", "1c", 0.5, 0.5, 0], ["Mg", "1d", 0.5, 0.5, 0.5], ["Mg", "2e", 0, 0.5, 0.5], ["Mg", "2f", 0, 0.5, 0], ["Mg", "4j", 0.2481, 0.2481, 0], ["Mg", "4k", 0.2501, 0.2501, 0.5], ["Mg", "8s", 0.2481, 0, 0.2468], ["Mg", "8t", 0.2496, 0.5, 0.2489], ["Al", "1b", 0, 0, 0.5], ["O", "2g", 0, 0, 0.2806], ["O", "2h", 0.5, 0.5, 0.2514], ["O", "4i", 0, 0.5, 0.2539], ["O", "4l", 0.2594, 0, 0], ["O", "4m", 0.2391, 0, 0.5], ["O", "4n", 0.251, 0.5, 0], ["O", "4o", 0.2485, 0.5, 0.5], ["O", "8r", 0.2494, 0.2494, 0.2504]], "relaxed_in": "r²SCAN", "before_relaxation": {"source": "a calculated one from the Materials Project", "space_group": "P4/mmm", "cell": {"a": 8.497, "c": 8.534}, "sites": [["Cu", "1a", 0, 0, 0], ["Mg", "1c", 0.5, 0.5, 0], ["Mg", "1d", 0.5, 0.5, 0.5], ["Mg", "2e", 0, 0.5, 0.5], ["Mg", "2f", 0, 0.5, 0], ["Mg", "4j", 0.2482, 0.2482, 0], ["Mg", "4k", 0.25, 0.25, 0.5], ["Mg", "8s", 0.2481, 0, 0.2468], ["Mg", "8t", 0.2497, 0.5, 0.2489], ["Al", "1b", 0, 0, 0.5], ["O", "2g", 0, 0, 0.2812], ["O", "2h", 0.5, 0.5, 0.2514], ["O", "4i", 0, 0.5, 0.2541], ["O", "4l", 0.2596, 0, 0], ["O", "4m", 0.2389, 0, 0.5], ["O", "4n", 0.2511, 0.5, 0], ["O", "4o", 0.2485, 0.5, 0.5], ["O", "8r", 0.2494, 0.2494, 0.2504]]}}, "values": {"formation_energy_eV_per_atom": -2.905, "energy_above_hull_meV_per_atom": 25, "cohesive_energy_eV_per_atom": 5.24, "band_gap_eV": 1.96, "density_g_per_cm3": 3.72, "volume_Å3_per_atom": 9.28, "magnetic_order": "none", "dimensions_of_bonding": 3, "is_polar": false, "nearest_neighbours_Å": {"Al–O": 1.85, "Mg–O": 2.02, "Cu–O": 2.18}, "neighbours": {"Cu": "6 O (4 at 2.18 and 2 at 2.37 Å) [CuO₆ octahedron]", "Mg1, Mg2, Mg3, Mg5, Mg6, Mg7 and Mg8": "6 O at 2.07 to 2.19 Å [MgO₆ octahedron, angles 80 to 100°]", "Mg4": "6 O (2 at 2.02, 2 at 2.11 and 2 at 2.14 Å) [MgO₆ octahedron]", "Al": "6 O (2 at 1.85 and 4 at 2.01 Å) [AlO₆ octahedron]", "O1": "1 Al at 1.85 Å, 4 Mg at 2.10 Å and 1 Cu at 2.37 Å", "O2, O3, O6, O7 and O8": "6 Mg at 2.07 to 2.14 Å", "O4": "5 Mg (1 at 2.02 and 4 at 2.08 Å) and 1 Cu at 2.18 Å", "O5": "1 Al at 2.01 Å and 5 Mg (2 at 2.10, 2 at 2.14 and 1 at 2.19 Å)"}, "shortest_distances_of_other_pairs_Å": {"Mg–Mg": 2.94, "Cu–Mg": 2.94, "Mg–Al": 2.97}, "lowest_mixture_of_other_formulas": [{"formula": "MgO", "space_group": "Fm-3m", "share_of_atoms": 0.922, "formation_energy_eV_per_atom": -2.973, "structure_is_from": "the Materials Project"}, {"formula": "MgAl2O4", "space_group": "Fd-3m", "share_of_atoms": 0.055, "formation_energy_eV_per_atom": -3.254, "structure_is_from": "the Materials Project"}, {"formula": "CuO", "space_group": "C2/c", "share_of_atoms": 0.016, "formation_energy_eV_per_atom": -0.771, "structure_is_from": "the Materials Project"}, {"formula": "Cu", "share_of_atoms": 0.008}], "energy_above_that_mixture_meV_per_atom": 25}, "notes_on_the_results": {"notes": ["Through its 6 O, Cu shares edges with 12 Mg, and corners with 4 Mg and 2 Al. Through its 6 O, each Mg shares edges with 0 to 1 Cu, 10 to 12 Mg and 0 to 1 Al, and corners with 0 to 2 Cu, 4 to 6 Mg (Mg–O–Mg 164 to 180°) and 0 to 2 Al. Through its 6 O, Al shares edges with 12 Mg, and corners with 2 Cu and 4 Mg.", "Learned potentials relaxed some other structures of this formula and put them higher, and DFT didn't calculate them, so one may still be lower.", "No moments survive from a start with parallel spins.", "Whether the band gap is direct is left open, since the calculated cell is nearly 32 copies of a smaller one, whose bands it folds together."]}, "run_times": {"relaxation_and_ground_state": ["The learned potential PET-MAD, first guess at the structure, which DFT may not use (64 atoms): 16 s on 4 vCPUs (AMD EPYC).", "r²SCAN single point (64 atoms, 3×3×3 k-mesh, spin-polarised): 91 s on 4 vCPUs (Intel Xeon).", "r²SCAN single point (64 atoms, 5×5×5 k-mesh): 3 s on one H100 GPU.", "r²SCAN relaxation (64 atoms, 3×3×3 k-mesh, 4 steps): 2.9 min on 4 vCPUs (AMD EPYC 7R43).", "r²SCAN single point with band energies, 3 runs (64 atoms, 3×3×3 k-mesh): from 46 s (bands at 22 k-points) to 66 s (bands at 52 k-points) on 4 vCPUs, summing to 2.7 min.", "Together these used 30 vCPU-minutes and 3 s of an H100."]}}